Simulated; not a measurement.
{"formula": "TiNbCo2", "space_group": "P4/mmm", "property": "magnetic moments under pressure", "method": {"name": "r²SCAN, from cells of slightly less and more volume with the shape and atoms relaxed, at 0 K", "program": "dft", "known_error": "In our tests of r²SCAN on three strongly magnetic metals, the net moment's fall with pressure was within 12% of the measured one in two of them, but three times too small in YFe₂, and in 29 crystals whose d ln m/d ln V was 1 or more, another meta-GGA found no magnetic order in half, and typically differed by a factor of two in the rest."}, "notes": ["The remaining notes are on the crystal's structure and ground state.", "r²SCAN puts the magnetic metals Cr, Fe and Co too low in energy beside many of their compounds, so one that has been made can seem unstable, most of all where that element is among its competing phases.", "r²SCAN can give a metal moments that are too large, or that the real one lacks, and can choose the wrong order."], "values": {"log_moment_slope_with_log_volume": 1.11, "hydrostatic_bulk_modulus_GPa": 178}, "structure": {"cell": {"a": 3.032, "c": 6.087}, "sites": [["Ti", "1a", 0, 0, 0], ["Nb", "1b", 0, 0, 0.5], ["Co", "2h", 0.5, 0.5, 0.2388]], "relaxed_in": "r²SCAN", "starting_structure": "a calculated one from the Alexandria database"}, "ground_state": {"method": "r²SCAN", "program": "dft", "energy_above_hull_meV_per_atom": 8, "magnetic_order": "ferromagnetic"}, "notes_on_the_results": {"notes": ["With 2% less and more volume (steps of 0.02 in ln V), and the shape and atoms relaxed, in the same magnetic order, the pressure changes by +3.70 and −3.40 GPa, which is a bulk modulus of 178 GPa. Each 1% of volume changes a by 0.34% and c by 0.32%.", "The integral of the spin density's size, which is 1.00 μB per atom, changes by −2.21% when squeezed and by +2.24% when stretched, so d ln m/d ln V is 1.11. The net moment changes by −0.012 and +0.011 μB per formula unit."]}, "run_times": {"this_property": ["r²SCAN relaxation in a fixed cell, 5 runs (4 atoms, 3,872 k-points, spin-polarised): from 16 s to 31 s (both of those: 3 steps) on 16 vCPUs (Intel Xeon), summing to 1.9 min."]}}